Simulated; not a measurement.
{"property": "XPS core-level shifts at a defect", "host": "germanium", "formula": "Ge", "space_group": "Fd-3m", "defect": "S on a site of Ge next to an interstitial F", "symbol": "S_Ge–F_i(-1)", "charge": -1, "series": ["Core-level shifts of F in germanium", "Core-level shifts of S in germanium", "Core-level shifts of the host's atoms around a guest on a site of Ge next to an interstitial F in germanium"], "method": "Every value is calculated by DFT, and not measured, in the plane-wave PAW program VASP 6.6.1. The cell has 216 sites, on the measured lattice (at 298 K, doi:10.1107/S0021889875010965), with one mean-value k-point, a cutoff of 410 eV, a finer grid for the density than usual and the PAW files F, Ge_GW and S_GW. The Ge that gets a hole has Ge_d_GW instead, whose d shell is in the valence, both with the hole and without, but not in the relaxation or the table of atoms. The start is the lowest state of this charge in an earlier search of many sites, shapes and spins, in r²SCAN and HSE06. Its relaxation is in the meta-GGA r²SCAN, as a closed shell. That state's bonds, charges and core levels are used to choose at most three atoms, within 5.5 Å of the defect. On that structure, r²SCAN, the screened hybrid HSE06 and the GGA PBEsol give each one's binding energy as the difference of two total energies (ΔSCF), without and with a whole core hole. Its electron leaves the cell, the valence electrons relax, and the atoms and the other core electrons are held. The hole has no spin, and there is no spin–orbit coupling. Such an energy holds a constant of the PAW file, so only its shift is given, from a reference in the same supercell. Our own code aligns each cell with the perfect one by its far atoms' core levels, and takes out the potential of a charged defect's images, as Kumagai and Oba's point charges (Phys. Rev. B 89, 195205) in the crystal's calculated static permittivity. Bader charges are from critic2, with the smooth valence density summed in the whole density's basins, so they can differ from all-electron ones. The warm-ups start from neutral atoms' density, which in a charged cell draws a harmless warning from VASP's mixer (BRMIX).", "definitions": "A positive shift is to a higher binding energy. It's that between two peaks of one sample, with one Fermi level, in the limit of few defects. A defect that moves the Fermi level also moves all the peaks together, which isn't counted. A charged defect's own potential is counted, with no screening by free carriers or by a nearby defect of the other sign. The initial-state part is from the Kohn–Sham core level in the ground state, and the screening part is the rest, which is negative where the electrons screen the hole better than at the reference. The final state is the one that an SCF with a closed shell reached, and there are no satellites, widths or intensities. Few atoms lie beside a dilute defect, so a shift doesn't show that its peak could be seen. A small v is a vacancy.", "lab_check": "This method missed its lab check, whose mark was a mean miss of 25%. On 36 shifts of a host's atom with one or two known bonds changed, r²SCAN's mean miss was 0.63 eV, or 56% of the measured shifts' mean size (59% in HSE06 and 52% in PBEsol). Of the 34 that were measured at 0.3 eV or more, it gave 33 the right sign and 1 almost no shift, but it gave the smaller shift of Si–H in silicon the wrong sign. All are lines of O, C, Si, Ge or As, so no metal's line was checked, and none was measured at a lone defect in a bulk crystal. They are of the same bond at a surface, at an interface or in a film, where its strain, screening and charge differ. Our shift was too large in 13 of the 14 where our defect was charged (mostly O–H), and too small in 15 of the 22 where it was neutral. On 6 shifts between two forms of a guest, mostly in heavily doped or implanted samples, r²SCAN's mean miss was 2.55 eV (89%), with every sign right. Most of that miss is from two shifts in SiO₂ between forms of opposite charge, which it made about 2.5 times too large.", "known_error": "In our tests in r²SCAN, a cell about twice as large moved 35 shifts at 16 charged defects by a mean 0.02 eV (1.5% of their mean size) and at most 0.08, and 12 shifts at 6 neutral ones by a mean 0.04 eV (6%) and at most 0.15, at a deep defect in silicon. A cutoff of 600 eV with harder PAW files for the light elements moved 20 shifts by a mean 0.01 eV (0.7%). Like atoms' core levels in the perfect cells differ by up to 0.04 eV, and mostly by under 0.01, so a shift of under 0.1 eV means little. Searching 61 defects again, with three times the random moves, found a lower state at 7 of their 183 stable charges (4%).", "notes": ["With one k-point, atoms that should be alike beside a deep defect in silicon can differ in their places and shifts, and the most shifted of them is the one given. This host's narrow gap probably gives it the same error.", "In our tests on a few gas molecules, the frozen core of this PAW file for S made S 2p shifts about 6% larger than all-electron ΔSCF's in PySCF."], "lines": [{"line": "F 1s", "atom": "F1", "which": "the defect's own F", "neighbours_in_r²SCAN": "2 Ge at 1.85 to 2.39 Å", "Bader_charge_in_r²SCAN_e": -0.77, "against": "the line of F_i(-1) in the same crystal", "agreement_between_methods": "The three methods agree on the sign. They span 0.15 eV, or 10% of their mean size.", "parts_in_r²SCAN_eV": {"initial_state": 1.26, "screening": 0.24}, "alignment_and_images_included_in_r²SCAN_eV": 0.01, "reference_sites_in_r²SCAN": [{"neighbours": "10 Ge at 2.37 to 2.86 Å", "Bader_charge_e": -0.85}]}, {"line": "S 2p", "atom": "S2", "which": "the defect's own S", "neighbours_in_r²SCAN": "2 Ge at 2.28 Å and 1 F at 2.78 Å", "Bader_charge_in_r²SCAN_e": -0.8, "against": "the line of S_Ge(0) in the same crystal", "note": "With the hole in the reference the lowest empty level lies only 0.03 eV in PBEsol above the highest filled one, at this k-point. So some charge may have fallen towards that hole, or another final state may lie close by, and this shift is less sure.", "shift_eV": {"r²SCAN": -1.0}, "agreement_between_methods": "The three methods agree on the sign. They span 0.13 eV, or 13% of their mean size.", "parts_in_r²SCAN_eV": {"initial_state": -1.14, "screening": 0.14}, "alignment_and_images_included_in_r²SCAN_eV": -0.13, "reference_sites_in_r²SCAN": [{"neighbours": "3 Ge at 2.38 Å", "Bader_charge_e": -0.79}]}, {"line": "Ge 2p", "atom": "Ge3", "which": "the Ge whose bonds the defect changes most, or one of several such, which is on or near a site of its own, 1.8 Å from the nearest part of the defect", "neighbours_in_r²SCAN": "1 F at 1.85 Å and 3 Ge at 2.42 to 2.47 Å", "Bader_charge_in_r²SCAN_e": 0.53, "against": "the line of Ge in the perfect crystal", "agreement_between_methods": "The three methods agree on the sign. They span 0.12 eV, or 38% of their mean size.", "parts_in_r²SCAN_eV": {"initial_state": 0.14, "screening": 0.18}, "alignment_and_images_included_in_r²SCAN_eV": -0.13, "reference_sites_in_r²SCAN": [{"neighbours": "4 Ge at 2.45 Å", "Bader_charge_e": 0.0}]}], "structure_in_r²SCAN": {"shape": "One F lies between the sites, with 2 Ge at 1.85 to 2.39 Å. One S lies between the sites, with 2 Ge at 2.28 Å and 1 F at 2.78 Å. A 4-fold site of Ge is empty, 1.93 Å from the F and 1.19 Å from the S. Those two atoms are 2.78 Å apart.", "largest_force_eV_per_Å": 0.03, "triplet_above_the_closed_shell_at_this_structure_and_k_point_eV": 0.56, "nearest_and_most_shifted_atoms": {"columns": "atom, x, y and z (Å from the defect's middle), Bader charge (e), and initial-state shift (eV; F 1s, Ge 2p and S 2p) from its own site in the perfect crystal, or for one of the defect's own atoms from its reference. The initial-state shifts of Ge are rough here, with the d shell frozen, which has moved them by up to 0.6 eV, or more than their size", "rows": ["F1 -1.543 0.013 -0.013 -0.77 +1.26", "S2 1.204 -0.300 -0.282 -0.80 -1.14", "Ge3 -1.454 -1.309 -1.302 +0.53 +0.19", "Ge4 -0.741 1.601 1.581 +0.22 -0.97", "Ge5 1.915 -1.149 1.710 +0.30 +0.17", "Ge6 1.907 1.699 -1.133 +0.30 +0.15", "Ge7 -2.651 0.278 -2.685 +0.00 -0.32", "Ge8 -2.639 -2.689 0.297 +0.00 -0.33", "Ge9 -3.873 1.712 -1.102 +0.03 -0.21", "Ge10 -3.862 -1.100 1.720 +0.03 -0.21", "Ge11 -2.406 3.021 0.398 +0.01 -0.41", "Ge12 3.277 -2.608 0.313 +0.03 -0.26", "Ge13 3.274 0.305 -2.597 +0.03 -0.25", "Ge14 -2.388 0.403 3.029 +0.01 -0.39", "Ge15 0.363 -2.490 -2.483 +0.05 -0.08", "Ge16 4.613 -1.137 -1.130 +0.02 -0.15", "Ge17 0.234 3.168 3.193 -0.05 -0.68"]}, "references": {"F_i(-1)": "One F lies between the sites, with 10 Ge at 2.37 to 2.86 Å.", "S_Ge(0)": "One S lies between the sites, with 3 Ge at 2.38 Å. A 4-fold site of Ge is empty, 1.08 Å from the S."}, "primitive_cell_Å": ["0.0000 2.8289 -2.8289", "-2.8285 -2.8288 0.0000", "0.0000 2.8289 2.8289"], "supercell_matrix": [[3, 6, 3], [3, 0, 3], [3, 0, -3]], "nearest_image_Å": 17}, "run_times": ["r²SCAN relaxation in VASP, with core levels and a triplet's single point, 3 runs (216 to 217 atoms): 1,543 to 2,688 s each on 16 vCPUs (AMD EPYC).", "r²SCAN relaxation of the perfect cell in VASP, with core levels (216 atoms): 403 s on 16 vCPUs (AMD EPYC).", "r²SCAN single point in VASP, and its Bader charges in critic2, 4 runs (216 to 217 atoms): 734 to 1,195 s each on 16 vCPUs (AMD EPYC, Intel Xeon).", "r²SCAN single points without a core hole and with each, in VASP, from a semilocal warm-up, 5 runs (216 to 217 atoms): 935 to 1,684 s each on 16 vCPUs (AMD EPYC).", "HSE06 single point without a core hole, in VASP, from a semilocal warm-up, 6 runs (216 to 217 atoms): 1,335 to 2,835 s each on 16 vCPUs (AMD EPYC, Intel Xeon).", "HSE06 single point with a core hole, in VASP, from a semilocal warm-up, 6 runs (216 to 217 atoms): 1,590 to 2,529 s each on 16 vCPUs (AMD EPYC).", "PBEsol single points without a core hole and with each, in VASP, from a semilocal warm-up, 5 runs (216 to 217 atoms): 379 to 1,154 s each on 16 vCPUs (AMD EPYC, Intel Xeon).", "PBEsol single point without a core hole, in VASP, from a semilocal warm-up (216 atoms): 180 s on 16 vCPUs (AMD EPYC)."]}